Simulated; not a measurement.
{"formula": "CaCN2", "space_group": "R-3m", "property": "point defect", "of": {"defect": "Mn on Ca's site"}, "method": {"name": "r²SCAN supercell at one k-point, searched from several starting structures in PBEsol, corrected for its size, and set against HSE06's band edges", "program": "VASP 6.6.1, with our DFT code for the band edges and the permittivity, and pydefect 0.10.1 for the correction", "known_error": "Twenty-nine levels of Ti to Cu, nearly all in tetrahedral semiconductors, were 0.2 eV from measured ones on average, but both in gaps of over 3.5 eV were 0.8 too high; formation energies were 0.5 eV off for Schottky and Frenkel pairs, nearly all in halides, and a like calculation of neutral oxygen vacancies was 0.8 eV off."}, "notes": ["Charges from +3 to −1 were calculated, in a supercell of 64 atoms whose images lie 9.8 Å apart. There, at one mean-value k-point, away from Γ, VASP relaxed 27 defect structures with PBEsol, and then, with r²SCAN, the best at each charge that the defect held. A relaxation stops, often at its first step in the second functional, once it is predicted to gain under 4 meV more in the first or 8 meV in the second, and that gain is counted. One that runs out of steps may have up to 50 meV left. The size correction (after Kumagai and Oba) uses a static permittivity of 6.1 to 10.3 by axis.", "Where Mn has a partly filled d or f shell, its levels are less sure, since r²SCAN misplaces such a shell.", "The remaining notes are on the crystal's structure and ground state.", "The gap in r²SCAN is typically 20 to 30% too narrow, by our tests."], "caution": "Some of these results are doubtful; see the notes after them.", "structure": {"cell": {"a": 3.683, "c": 14.795}, "sites": [["Ca", "3a", 0, 0, 0], ["C", "3b", 0, 0, 0.5], ["N", "6c", 0, 0, 0.417]], "relaxed_in": "r²SCAN", "starting_structure": "a measured one from the Crystallography Open Database"}, "values": {"host_band_gap_eV": 4.82, "stable_charges": [2, 1, 0], "transition_levels": [{"charges": "+2/+1", "above_valence_band_eV": 0.48, "below_conduction_band_eV": 4.34}, {"charges": "+1/0", "above_valence_band_eV": 1.13, "below_conduction_band_eV": 3.68}], "formation_energy_with_fermi_level_at_valence_band_top_eV": {"+2": -0.3, "+1": 0.18, "0": 1.31}, "formation_energy_with_fermi_level_in_mid_gap_eV": 1.31, "growth_for_these_energies": {"favours_the_defect": "most", "chemical_potentials_from_elements_at_0_K_eV": {"Mn": -0.29, "Ca": -2.04}, "in_equilibrium_with": ["elemental C", "N₂ gas at 1000 K and 1 bar", "solid Mn₃N₂ from the Materials Project"]}, "unpaired_electrons": {"+2": 3, "+1": 4, "0": 5}, "capture_of_a_carrier": {"charge_before": 1, "captures": "electron", "zero_phonon_line_eV": 3.69, "relaxation_energy_eV": null, "mean_phonon_energy_meV": null, "huang_rhys_factor": null, "classical_barrier_to_nonradiative_capture_eV": null, "emission_peak_if_radiative_eV": null, "emission_width_at_300_K_eV": null}}, "ground_state": {"method": "r²SCAN", "program": "our DFT code", "energy_above_hull_meV_per_atom": 0, "magnetic_order": "none"}, "notes_on_the_results": {"notes": ["Aligned by the mean electrostatic potential, HSE06's valence-band top lies 0.49 eV below r²SCAN's, and its conduction-band bottom 0.34 eV above r²SCAN's, whose gap is 3.99 eV with the supercell's settings. Unless it is said below, a deep level stays put while those edges move, so its depth changes by that edge's shift.", "No negative state was found to be stable in the gap (though the crossing (0/−1) lies only 0.13 eV inside the conduction band).", "At a charge of +2, with three unpaired electrons and 90% of the atoms' spin on one Mn, it has 6 N at 2.06 Å, where Ca had 6 N at 2.46 Å. At a charge of +1, with four unpaired electrons and 92% of the atoms' spin on one Mn, it has 6 N at 2.07 to 2.38 Å, where Ca had 6 N at 2.46 Å. At a charge of 0, with five unpaired electrons and 96% of the atoms' spin on one Mn, it has 6 N at 2.31 Å, where Ca had 6 N at 2.46 Å.", "At a charge of +1 the defect can capture an electron from the conduction-band bottom, which frees 3.69 eV. The energy that the atoms then give to phonons is too sensitive to the small forces that were left on the initial structure, so it isn't given, and nor is what follows from it. Any error in HSE06's gap passes into these energies. Transitions within Mn's own d or f shells weren't calculated. The electron is taken from its band's edge, though by this method it first traps itself in this crystal, by 0.50 eV, which would lower the zero-phonon line by as much.", "These numbers aren't settled, and are only for information. With the Fermi level at the valence-band top, the formation energy came out at 6.26 eV at a charge of −1.", "With the Fermi level at the valence-band top, the formation energy is 2.58 eV at a charge of +3. By these runs that charge is never stable, and in a larger cell the defect may not keep it.", "N₂ is taken as no richer than at 1000 K and 1 bar, and all else is at 0 K. Elemental Mn is taken as antiferromagnetic, body-centred cubic δ-Mn. That came out below α-Mn, the real form at room temperature, in the collinear magnetic orders that we calculated. With the Fermi level less than 0.15 eV above the valence-band top its energy is below zero, so it would form until it had pushed the Fermi level back.", "The level (+2/+1) lies inside r²SCAN's own valence band, and would leave the gap if it moved with that edge to HSE06's. Places off the site weren't searched at a charge of +3, and so small an ion may lie lower at one. Only the nearest neighbours are listed, so longer bonds may be left out. HSE06 often makes so wide a gap too narrow, by a few tenths of an eV or, in the widest, by over 2 eV, so levels may lie further from one edge or both than is given, and one just inside the true gap may be missed. The edges' error also passes into the formation energies of charged states, and of those with a shallow or localised carrier."]}, "run_times": {"this_property": ["Our DFT code, r²SCAN single point (4 atoms, 196 k-points): 3 s on 4 vCPUs (AMD EPYC).", "Our DFT code, HSE06 single point with band energies (4 atoms, 108 k-points, bands at 3 k-points): 8 s on 16 vCPUs (AMD EPYC).", "Our DFT code, r²SCAN single point with band energies (4 atoms, 320 k-points, bands at 4 k-points): 5 s on 4 vCPUs (AMD EPYC).", "Our DFT code, r²SCAN DFPT Γ-point phonons, permittivity and Born charges with their ground state (4 atoms, 196 k-points, further k-points of its own for the field's response): 13 s on 4 vCPUs (AMD EPYC).", "pydefect, finite-size charge corrections, 27 runs: 2 to 3 s each on 4 vCPUs, summing to 67 s.", "Its runs, timed or not, include those on the perfect crystal, and any on an element, but not those behind its hull of competing phases."]}}